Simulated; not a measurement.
{"formula": "SnSe", "space_group": "Pnma", "property": "relaxed structure and ground state", "method": {"name": "AM05", "program": "VASP 6.6.1", "in_general": "The crystal is relaxed with density functional theory in VASP, a plane-wave PAW code, using AM05, a GGA functional, with spin. DFT starts from a learned potential's guess (PET-MAD or PET-OMat) where that lies near the starting structure, and from the starting structure too where the guess goes far. A few collinear magnetic orders are tried wherever a moment survives, and the relaxation keeps the starting symmetry unless such an order lowers it. All this is at 0 K, for perfectly ordered crystals, without zero-point energy, spin–orbit coupling, a Hubbard U or long-range dispersion forces. VASP gives the energies, forces and stresses, and our own optimiser moves the atoms and the cell, with the stress corrected for the finite cutoff."}, "values": {"volume_Å3_per_atom": 26.26, "density_g_per_cm3": 6.25, "formation_energy_eV_per_atom": -0.432, "band_gap_eV": 0.44, "least_direct_gap_eV": 0.59, "magnetic_order": "none"}, "structure": {"cell": {"a": 11.446, "b": 4.146, "c": 4.428}, "sites": [["Sn", "4c", 0.1175, 0.25, 0.1031], ["Se", "4c", 0.3561, 0.25, 0.0208]], "relaxed_in": "AM05", "starting_structure": "a calculated one from the Materials Project", "before_relaxation": {"space_group": "Pnma", "cell": {"a": 11.664, "b": 4.126, "c": 4.701}, "sites": [["Sn", "4c", 0.1188, 0.25, 0.1234], ["Se", "4c", 0.3514, 0.25, 0.0092]]}}, "notes_on_the_results": {"notes": ["Relaxed SnSe: space group Pnma, 8 atoms in the primitive cell, 26.26 Å³ per atom, 6.25 g/cm³", "Neighbours: Sn has 6 Se (3 at 2.75 to 2.79 and 3 at 3.32 to 3.42 Å) and 2 Sn at 3.52 Å [1 more Se at 4.07 Å]. Se has 6 Sn (3 at 2.75 to 2.79 and 3 at 3.32 to 3.42 Å).", "The strongest bonds, judged by their lengths, form layers, and the shortest contact between those is Sn–Se at 3.42 Å.", "Formation energy: −0.432 eV per atom, from grey Sn (space group Fd-3m) and trigonal Se (space group P3_121).", "Magnetism: no moments survive from a start with parallel spins.", "Band gap (AM05): 0.44 eV, indirect, from a point near k = (0, 0, 0.33) to a point near k = (0, 0.33, 0). The least direct gap is 0.59 eV, at a point near k = (0, 0.32, 0). Here k is in the reciprocal axes of the conventional cell."]}, "run_times": {"this_calculation": ["VASP, AM05 single point (8 atoms, 24 k-points, spin-polarised, light settings): 27 s on 16 vCPUs (AMD EPYC).", "The learned potential PET-OMat, finite-difference Hessian to precondition DFT's relaxation, 2 runs (8 atoms): 7 to 12 s each on 4 vCPUs.", "VASP, AM05 relaxation, 2 runs (8 atoms): 2.8 min (50 k-points, 6 steps) and 3.1 min (100 k-points, 5 steps) on 16 vCPUs (AMD EPYC).", "VASP, AM05 single point with band energies (8 atoms, 100 k-points, bands at 207 k-points): 2.2 min on 16 vCPUs (AMD EPYC).", "Together these used 2.3 vCPU-hours."]}}